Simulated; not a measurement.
{"title": "Se in place of Ge, by its depth in Ge(001)-2×1", "sort": "surface segregation", "process": "epitaxy on Ge from the vapour, or its doping, pretreatment or contamination", "equation": "Se (deep) + Ge (shallow) → Se (shallow) + Ge (deep)", "surface": "Ge(001)-2×1: rows of dimers, four to a cell. It is clean.", "series": [{"series": "surface segregation, as the dopant changes (crystal: Ge; face: (001)-2×1; cover: none; in a cell of four dimers)", "what_changes": "the dopant", "here": "Se"}, {"series": "surface segregation, as the crystal changes (dopant: Se; face: (001)-2×1; cover: none)", "what_changes": "the crystal", "here": "Ge, in a cell of four dimers"}, {"series": "surface segregation, as the face changes (dopant: Se; crystal: Ge; cover: none)", "what_changes": "the face", "here": "(001)-2×1, in a cell of four dimers"}, {"series": "surface segregation, as the cover changes (dopant: Se; crystal: Ge; face: (001)-2×1; in a cell of four dimers)", "what_changes": "the cover", "here": "none"}, {"series": "surface segregation, as the strain changes (dopant: Se; crystal: Ge; face: (001)-2×1; cover: none; in a cell of four dimers)", "what_changes": "the strain", "here": "none"}], "method": {"slab": "The slab has 14 atomic layers, and was built at the bulk's r²SCAN+rVV10 lattice constants. Its lowest two layers are held, as is the underside's ending of H. The top's reconstruction and cover were chosen, and weren't tested against others. The dopant was relaxed from the lattice's sites, and from those with four neighbours in the lattice also with one bond stretched. No other form, such as an interstitial, was searched for. For this record DFT relaxed all but the 32 held atoms of the slab's 128 (Ge₁₁₁H₁₆Se), in a periodic cell of 11.31 by 11.31 Å at 90° (1.28 nm²) that is 32.5 Å high.", "dft": "Plane-wave PAW DFT in our DFT code, with a cutoff of 510 eV (around which the plane waves fade out), a 2×2 mesh of k-points shifted from Γ by 0.5 and 0.5 of a step, Gaussian smearing of 0.02 eV and a dipole correction. Structures were converged on r²SCAN+rVV10's own forces, to 0.03 eV/Å unless a doubt says otherwise, by our optimiser, in which a learned potential only chooses the next point. Each energy is then a single point with a search for lower electronic states, magnetic ones included. The values in HSE06-D3(BJ), rev-vdW-DF2 and RPBE are such single points on r²SCAN+rVV10's structures, and not those methods' own minima or saddles. RPBE has no dispersion term, so can put a state that dispersion binds, as it does a large adsorbed molecule, far too high. The values on a finer k-mesh are single points on the same structures.", "search": "Each slab was relaxed by DFT from the built lattice, with no search for rebuilt forms, so a lower form may exist."}, "known_errors": ["This sort of step missed our check against measurements. Against 6 measured segregation enthalpies on Si(001) and Ge(001), r²SCAN+rVV10 was off by 0.29 eV on average (53% of their mean size), and too low in 4. On the same structures the error was 0.30 eV (53%) in HSE06-D3(BJ), 0.26 eV (47%) in rev-vdW-DF2, 0.28 eV (51%) in RPBE. Of 9 differences over 0.3 eV between those cases, r²SCAN+rVV10 had the right sign in 8, and was off by 0.39 eV (72%) on average. The references are all one laboratory's, from growth that may not have reached equilibrium, and no compound was checked.", "On our structures, mostly of non-metals, VASP's single points repeated 133 of r²SCAN+rVV10's barriers to 0.008 eV on average (1% of their mean size), and 159 reaction energies to 0.012 eV (1%). A finer k-mesh moved such values by under 0.01 eV on average (under 1%), and by 0.17 eV at most.", "Segregation energies can depend more on the k-mesh than that average, where the dopant gives a carrier. A dopant can also give its carrier to the surface's own states, and its energy then needn't have levelled off by the deep reference's layer.", "Energies are electronic ones, extrapolated to no smearing, with no zero-point, thermal or entropy terms and no spin–orbit coupling. They hold for this slab and coverage, and the slab's size wasn't varied for this case."], "doubts": ["Some of these results are doubtful; see the notes after them."], "values": [{"quantity": "segregation energy to the top atomic layer", "definition": "The neutral slab's energy with the Se atom there, less that with it in the ninth atomic layer, so it's negative where the shallower site is favoured. There is one Se atom to 128 Å² of the face, so neither state is the dilute bulk's.", "eV": {"r²SCAN+rVV10": -2.94, "HSE06-D3(BJ)": -3.14, "rev-vdW-DF2": -2.5, "RPBE": -2.6, "r²SCAN+rVV10 on a finer k-mesh": -3.0}, "agreement": "The slab's 3 methods with dispersion agree on the sign, and span 0.64 eV, or 22% of r²SCAN+rVV10's value. RPBE, without dispersion, has the same sign as r²SCAN+rVV10."}, {"quantity": "segregation energy to the second atomic layer", "definition": "As for the value before, at this site.", "eV": {"r²SCAN+rVV10": -1.41, "HSE06-D3(BJ)": -1.57, "rev-vdW-DF2": -1.05, "RPBE": -1.13, "r²SCAN+rVV10 on a finer k-mesh": -1.46}, "agreement": "The slab's 3 methods with dispersion agree on the sign, and span 0.52 eV, or 37% of r²SCAN+rVV10's value. RPBE, without dispersion, has the same sign as r²SCAN+rVV10."}, {"quantity": "segregation energy to the third atomic layer (between the dimer rows)", "definition": "As for the value before, at this site.", "eV": {"r²SCAN+rVV10": -0.44, "HSE06-D3(BJ)": -0.46, "rev-vdW-DF2": -0.4, "RPBE": -0.43, "r²SCAN+rVV10 on a finer k-mesh": -0.41}, "agreement": "The slab's 3 methods with dispersion agree on the sign, and span 0.06 eV, or 14% of r²SCAN+rVV10's value. RPBE, without dispersion, has the same sign as r²SCAN+rVV10."}, {"quantity": "segregation energy to the third atomic layer (under a dimer row)", "definition": "As for the value before, at this site.", "eV": {"r²SCAN+rVV10": -1.04, "HSE06-D3(BJ)": -1.16, "rev-vdW-DF2": -0.92, "RPBE": -1.0, "r²SCAN+rVV10 on a finer k-mesh": -1.09}, "agreement": "The slab's 3 methods with dispersion agree on the sign, and span 0.24 eV, or 23% of r²SCAN+rVV10's value. RPBE, without dispersion, has the same sign as r²SCAN+rVV10."}, {"quantity": "segregation energy to the fourth atomic layer (between the dimer rows)", "definition": "As for the value before, at this site.", "eV": {"r²SCAN+rVV10": -0.39, "HSE06-D3(BJ)": -0.38, "rev-vdW-DF2": -0.36, "RPBE": -0.38, "r²SCAN+rVV10 on a finer k-mesh": -0.38}, "agreement": "The slab's 3 methods with dispersion agree on the sign, and span 0.03 eV, or 8% of r²SCAN+rVV10's value. RPBE, without dispersion, has the same sign as r²SCAN+rVV10."}, {"quantity": "segregation energy to the fourth atomic layer (under a dimer row)", "definition": "As for the value before, at this site.", "eV": {"r²SCAN+rVV10": -1.28, "HSE06-D3(BJ)": -1.2, "rev-vdW-DF2": -0.93, "RPBE": -1.0, "r²SCAN+rVV10 on a finer k-mesh": -1.34}, "agreement": "The slab's 3 methods with dispersion agree on the sign, and span 0.35 eV, or 27% of r²SCAN+rVV10's value. RPBE, without dispersion, has the same sign as r²SCAN+rVV10."}, {"quantity": "segregation energy to the sixth atomic layer", "definition": "As for the value before, at this site.", "eV": {"r²SCAN+rVV10": -0.2, "HSE06-D3(BJ)": -0.21, "rev-vdW-DF2": -0.17, "RPBE": -0.17, "r²SCAN+rVV10 on a finer k-mesh": -0.2}, "agreement": "The slab's 3 methods with dispersion agree on the sign, and span 0.04 eV, or 20% of r²SCAN+rVV10's value. RPBE, without dispersion, has the same sign as r²SCAN+rVV10."}], "notes": ["HSE06-D3(BJ)'s values are less sure, since the program warned of the state “Se in the third atomic layer (between the dimer rows)” (gap may close).", "In HSE06-D3(BJ) the total moment of 3 of the states doesn't fit the number of electrons, since levels are partly filled over the k-points. A state with a gap may lie lower in that method.", "In r²SCAN+rVV10 on a finer k-mesh the atoms' moments differ much from r²SCAN+rVV10's in the state “Se in the third atomic layer (between the dimer rows)”."], "states": {"about": "All of these are r²SCAN+rVV10's, unless a key names another method. An atom's number is its place in the cell, and a bonded neighbour is any atom within about 1.3 times the sum of the covalent radii, which at a saddle can be a mere contact. Bader's charges are left out where their basins were doubtful, and on a slab with covalent bonds between like atoms, where their signs can mislead. Löwdin's are on another scale, and are too positive by the electrons that their orbitals miss, as their mean shows. Atoms' moments are Hirshfeld's. A slab's gap and edges are those of the whole thin slab at its k-points, surface states and underside included, so they aren't the material's own. Those points omit Γ, so they can overstate even the slab's gap, and serve only to compare states. The dipole is the whole cell's, and is positive where its positive end is on top.", "each": [{"state": "Se in the top atomic layer", "formula": "Ge₁₁₁H₁₆Se", "forms_relaxed_by_dft": 2, "bonded_neighbours_Å": {"Se6": "Ge12 2.51, Ge13 2.51, Ge8 2.65"}, "loewdin_charges_e": {"Se6": -0.07, "mean of all atoms": 0.03}, "gap_eV": {"r²SCAN+rVV10": 0.36, "HSE06-D3(BJ)": 0.69}, "band_edges_from_the_vacuum_eV": {"r²SCAN+rVV10": {"highest_filled": -4.88, "lowest_empty": -4.52}, "HSE06-D3(BJ)": {"highest_filled": -4.98, "lowest_empty": -4.29}}, "dipole_e_Å": -0.12, "positions_Å": "Se6 6.05 6.05 25.22; Ge8 7.91 7.90 25.62; Ge12 7.23 4.26 23.92; Ge13 4.26 7.23 23.92"}, {"state": "Se in the second atomic layer", "formula": "Ge₁₁₁H₁₆Se", "forms_relaxed_by_dft": 6, "bonded_neighbours_Å": {"Se12": "Ge22 2.50, Ge20 2.57, Ge6 2.64, Ge4 2.65"}, "loewdin_charges_e": {"Se12": 0.07, "mean of all atoms": 0.03}, "moments_muB": {"cell": 0.0, "Ge8": 0.52, "Ge5": -0.52}, "gap_eV": {"r²SCAN+rVV10": 0.49, "HSE06-D3(BJ)": 0.76}, "band_edges_from_the_vacuum_eV": {"r²SCAN+rVV10": {"highest_filled": -4.95, "lowest_empty": -4.46}, "HSE06-D3(BJ)": {"highest_filled": -4.99, "lowest_empty": -4.23}}, "dipole_e_Å": -0.18, "positions_Å": "Ge4 8.84 3.31 25.58; Ge6 6.04 5.99 25.57; Se12 7.13 4.33 23.84; Ge20 5.57 2.74 22.55; Ge22 8.56 5.74 22.35"}, {"state": "Se in the third atomic layer (between the dimer rows)", "formula": "Ge₁₁₁H₁₆Se", "forms_relaxed_by_dft": 3, "bonded_neighbours_Å": {"Se20": "Ge26 2.59, Ge27 2.59, Ge12 2.67, Ge9 2.67"}, "loewdin_charges_e": {"Se20": 0.07, "mean of all atoms": 0.03}, "gap_eV": {"r²SCAN+rVV10": 0.13, "HSE06-D3(BJ)": 0.22}, "band_edges_from_the_vacuum_eV": {"r²SCAN+rVV10": {"highest_filled": -4.56, "lowest_empty": -4.43}, "HSE06-D3(BJ)": {"highest_filled": -4.46, "lowest_empty": -4.24}}, "dipole_e_Å": -0.2, "positions_Å": "Ge9 3.91 1.36 24.08; Ge12 7.40 4.29 24.08; Se20 5.66 2.83 22.68; Ge26 7.14 1.35 21.15; Ge27 4.18 4.30 21.15"}, {"state": "Se in the third atomic layer (under a dimer row)", "formula": "Ge₁₁₁H₁₆Se", "forms_relaxed_by_dft": 3, "bonded_neighbours_Å": {"Se22": "Ge30 2.50, Ge28 2.51, Ge14 2.61, Ge12 2.66"}, "loewdin_charges_e": {"Se22": 0.07, "mean of all atoms": 0.03}, "gap_eV": {"r²SCAN+rVV10": 0.39, "HSE06-D3(BJ)": 0.68}, "band_edges_from_the_vacuum_eV": {"r²SCAN+rVV10": {"highest_filled": -5.14, "lowest_empty": -4.75}, "HSE06-D3(BJ)": {"highest_filled": -5.23, "lowest_empty": -4.55}}, "dipole_e_Å": -0.32, "positions_Å": "Ge12 7.06 4.34 24.17; Ge14 9.71 7.09 24.05; Se22 8.43 5.64 22.30; Ge28 9.94 4.18 20.92; Ge30 7.00 7.18 20.94"}, {"state": "Se in the fourth atomic layer (between the dimer rows)", "formula": "Ge₁₁₁H₁₆Se", "forms_relaxed_by_dft": 3, "bonded_neighbours_Å": {"Se27": "Ge35 2.61, Ge38 2.61, Ge20 2.65, Ge21 2.66"}, "loewdin_charges_e": {"Se27": 0.03, "mean of all atoms": 0.03}, "moments_muB": {"cell": -1.0, "Ge6": -0.11}, "gap_eV": {"r²SCAN+rVV10": 0.0, "HSE06-D3(BJ)": 0.0}, "dipole_e_Å": -0.24, "positions_Å": "Ge20 5.75 2.76 22.82; Ge21 2.76 5.75 22.82; Se27 4.26 4.26 21.21; Ge35 2.80 2.80 19.62; Ge38 5.72 5.72 19.61"}, {"state": "Se in the fourth atomic layer (under a dimer row)", "formula": "Ge₁₁₁H₁₆Se", "forms_relaxed_by_dft": 3, "bonded_neighbours_Å": {"Se30": "Ge40 2.43, Ge38 2.43"}, "loewdin_charges_e": {"Se30": -0.13, "mean of all atoms": 0.03}, "gap_eV": {"r²SCAN+rVV10": 0.44, "HSE06-D3(BJ)": 0.71}, "band_edges_from_the_vacuum_eV": {"r²SCAN+rVV10": {"highest_filled": -4.89, "lowest_empty": -4.45}, "HSE06-D3(BJ)": {"highest_filled": -4.94, "lowest_empty": -4.23}}, "dipole_e_Å": -0.29, "positions_Å": "Se30 7.08 7.08 20.99; Ge38 5.64 5.64 19.66; Ge40 8.51 8.51 19.65"}, {"state": "Se in the sixth atomic layer", "formula": "Ge₁₁₁H₁₆Se", "forms_relaxed_by_dft": 3, "bonded_neighbours_Å": {"Se44": "Ge52 2.57, Ge36 2.61, Ge38 2.62, Ge54 2.63"}, "loewdin_charges_e": {"Se44": 0.05, "mean of all atoms": 0.03}, "moments_muB": {"cell": -1.0, "Ge54": -0.12}, "gap_eV": {"r²SCAN+rVV10": 0.0, "HSE06-D3(BJ)": 0.0}, "dipole_e_Å": -0.37, "positions_Å": "Ge36 8.50 2.68 19.84; Ge38 5.54 5.71 19.84; Se44 7.03 4.20 18.31; Ge52 5.57 2.73 16.80; Ge54 8.57 5.75 16.84"}, {"state": "Se in the ninth atomic layer", "formula": "Ge₁₁₁H₁₆Se", "forms_relaxed_by_dft": 3, "bonded_neighbours_Å": {"Se70": "Ge59 2.60, Ge77 2.60, Ge76 2.60, Ge62 2.63"}, "loewdin_charges_e": {"Se70": 0.04, "mean of all atoms": 0.03}, "moments_muB": {"cell": 1.0}, "gap_eV": {"r²SCAN+rVV10": 0.0, "HSE06-D3(BJ)": 0.0}, "dipole_e_Å": -0.49, "positions_Å": "Ge59 4.16 4.16 15.57; Ge62 7.17 7.17 15.63; Se70 5.66 5.66 14.07; Ge76 7.17 4.15 12.58; Ge77 4.15 7.17 12.58"}]}, "notes_on_the_results": {"doubts": ["As DFT relaxed the state “Se in the fourth atomic layer (under a dimer row)”, Ge4–Ge22 and Ge7–Ge24 formed.", "The slab is bonded otherwise in the state “Se in the fourth atomic layer (under a dimer row)” than in “Se in the ninth atomic layer” (Ge4–Ge22 and Ge7–Ge24 formed), so the energy between them includes that rebuilding.", "In the state “Se in the fourth atomic layer (under a dimer row)”, Ge22–Se30 has opened to 3.09 Å, so the dopant doesn't have all of that site's bonds.", "In the deep reference the dopant's electrons are spread out, while with the dopant in a shallower site they're trapped on one or two other atoms. That value includes this trapping, which a hybrid tends to favour."]}, "run_times": ["r²SCAN+rVV10 relaxation in our DFT code, with the learned potential PET-MAD choosing the steps, 25 runs (128 atoms): 182 to 1,352 s each on 16 vCPUs (AMD EPYC, Intel Xeon).", "r²SCAN+rVV10 single point in our DFT code, with a search for lower electronic states, 25 runs (128 atoms): 401 to 3,518 s each on 16 vCPUs (AMD EPYC, AMD EPYC 9755, Intel Xeon, Intel Xeon 6975P-C).", "r²SCAN+rVV10 relaxation in our DFT code, with the learned potential PET-MAD choosing the steps, 14 runs (128 atoms): 171 to 1,247 s each on 32 vCPUs (AMD EPYC, Intel Xeon).", "r²SCAN+rVV10 single point in our DFT code, with a search for lower electronic states, 14 runs (128 atoms): 342 to 1,392 s each on 32 vCPUs (AMD EPYC, AMD EPYC 9755, Intel Xeon).", "rev-vdW-DF2 single point in our DFT code, with a search for lower electronic states, 4 runs (128 atoms): 336 to 679 s each on 16 vCPUs (AMD EPYC, Intel Xeon).", "RPBE single point in our DFT code, with a search for lower electronic states, 4 runs (128 atoms): 311 to 547 s each on 16 vCPUs (AMD EPYC, Intel Xeon).", "HSE06-D3(BJ) single point in our DFT code, with a search for lower electronic states, 8 runs (128 atoms): 41 to 352 s each on one H100.", "r²SCAN+rVV10 single point in our DFT code, with a search for lower electronic states, 8 runs (128 atoms): 340 to 2,345 s each on 60 vCPUs (AMD EPYC).", "rev-vdW-DF2 single point in our DFT code, with a search for lower electronic states, 4 runs (128 atoms): 233 to 933 s each on 32 vCPUs (AMD EPYC, Intel Xeon).", "RPBE single point in our DFT code, with a search for lower electronic states, 4 runs (128 atoms): 284 to 649 s each on 32 vCPUs (AMD EPYC, Intel Xeon)."]}